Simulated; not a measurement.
{"formula": "MgWPd6", "space_group": "P4/mmm", "property": "optical response and colour of a metal", "method": {"name": "r²SCAN", "program": "dft", "known_error": "In our tests on 21 metals, its reflectance near 633 nm missed the measured one by 4 percentage points in the median, but by 19 to 28 in copper, TiN and AuAl₂, and in an earlier test by 38 in VN."}, "notes": ["The spectrum is that of independent particles, without local fields or spin–orbit coupling. The free electrons' damping isn't calculated, but taken as 0.1 eV. The transitions between bands are smeared by 0.1 eV, and their lifetimes, which would smooth peaks and dips, are left out.", "A reflectance is a flat surface's at normal incidence, and the colour is that of its mirror reflection in daylight. They and ε are means over polarisations. The film is free-standing and has that mean ε, and the sunlight is AM1.5G. The sphere is far smaller than the wavelength, and a value for a range is a mean over photon energy.", "The lowest plasmon is taken as the first energy at which ε₁ rises through zero with an ε₂ under 2, or under 5 if that zero is sharp."], "caution": "The crystal's structure or ground state is in some doubt; see the notes after the results.", "structure": {"cell": {"a": 3.908, "c": 7.853}, "sites": [["Mg", "1a", 0, 0, 0], ["W", "1b", 0, 0, 0.5], ["Pd", "1c", 0.5, 0.5, 0], ["Pd", "1d", 0.5, 0.5, 0.5], ["Pd", "4i", 0, 0.5, 0.2606]], "relaxed_in": "r²SCAN", "starting_structure": "a calculated one from the Alexandria database"}, "values": {"unscreened_plasma_energy_of_free_electrons_eV": 2.4, "least_unscreened_plasma_energy_over_polarisations_eV": 1.73, "polarisation_of_plasmon_and_onset": "across c", "lowest_plasmon_eV": null, "interband_onset_eV": null, "reflectance_percent": {"450 nm": 63, "550 nm": 62, "633 nm": 62, "650 nm": 63}, "permittivity_at_633_nm": {"ε1": 2.3, "ε2": 36}, "interband_ε2": {"0.5 eV": 31, "0.75 eV": 41, "1 eV": 62, "1.25 eV": 52, "1.5 eV": 42, "2 eV": 35, "3 eV": 22, "5 eV": 6.4}, "colour_CIELAB": {"L*": 83, "a*": 0, "b*": -1, "C*": 1}, "sunlight_absorbed_by_an_opaque_piece_percent": 37, "daylight_through_a_10_nm_film_percent": 12, "width_of_hyperbolic_range_eV": 0.0, "absorption_of_a_small_sphere_in_water_um2_per_um3": {"400 to 700 nm": 9.0, "700 to 1350 nm": 2.7}, "mean_interband_ε2_from_800_to_2500_nm": 47}, "ground_state": {"method": "r²SCAN", "program": "dft", "energy_above_hull_meV_per_atom": 13, "magnetic_order": "none"}, "notes_on_the_results": {"notes": ["The DFT code found the electrons' ground state again for the spectrum, with its own PAW datasets, at the structure that an earlier build had relaxed. Since the spectrum nears the absorption edge of a shell in those datasets' cores, the DFT code then generated new datasets on the fly, with more valence electrons, and repeated the SCF. The spectrum is from those. The spectrum's ε₁ includes, at each photon energy, the part from the empty bands above those that are summed, and from the atoms' cores where their datasets allow that.", "The free electrons' plasma energy is 2.40 eV (2.7 across c and 1.7 along c). The plasmon is given for light polarised across c, where the crystal conducts best. That polarisation's ε₁ first rises through zero at 0.28 eV, but with an ε₂ of 50 that is too damped to count as a plasmon. That polarisation has no plasmon up to 24 eV.", "Up to 8 eV, the mean ε₂ of the transitions between bands has a local peak of 62 at 1.0 eV. For light polarised across c, the ε₂ of the transitions between bands is already over 1 at 0.3 eV, the lowest energy that is looked at, so no onset is given.", "At 633 nm, by axis, ε is −3.6 + 36i across c and 14 + 36i along c. Depending on the polarisation, it reflects 64% across c and 59% along c, a contrast of 6 points by the unrounded values.", "The absorption of a small sphere of it in water has no strong, clear peak between 0.5 and 5 eV, but rises to 83 μm² per μm³ by 5 eV. The sphere's plasmon needs ε₁ near −3.5 and a small ε₂.", "From 1.82 eV to 2.34 eV, ε₁ is negative for one polarisation and positive for another. But to count as hyperbolic it has to be larger in size than ε₂ in both, and no such range is 0.05 eV wide. Within that stretch it comes nearest at 2.18 eV, where ε is −3.8 + 32i across c and 5.0 + 39i along c.", "The remaining notes are on the crystal's structure and ground state.", "The crystal lies 13 meV per atom above another structure of this formula, one built by analogy with a form of MgPd₆Sb, in space group P4/mmm too but with its atoms arranged differently."]}, "run_times": {"this_property": ["r²SCAN single point with independent-particle optics (8 atoms, 486 k-points, 73 empty bands, k·p interpolation between the k-points): 55 s on 16 vCPUs (Intel Xeon)."]}}